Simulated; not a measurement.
{"formula": "Co3PdSb12", "space_group": "R-3", "property": "magnetic moments under pressure", "method": {"name": "r²SCAN, from cells of slightly less and more volume with the shape and atoms relaxed, at 0 K", "program": "dft", "known_error": "In our tests of r²SCAN on three strongly magnetic metals, the net moment's fall with pressure was within 12% of the measured one in two of them, but three times too small in YFe₂, and in 29 crystals whose d ln m/d ln V was 1 or more, another meta-GGA found no magnetic order in half, and typically differed by a factor of two in the rest."}, "notes": ["The values leave out spin–orbit coupling.", "The remaining notes are on the crystal's structure and ground state.", "r²SCAN puts the magnetic metals Cr, Fe and Co too low in energy beside many of their compounds, so one that has been made can seem unstable, most of all where that element is among its competing phases."], "caution": "The crystal's structure or ground state is in some doubt; see the notes after the results.", "structure": {"cell": {"a": 12.997, "c": 7.905}, "sites": [["Co", "9d", 0.5, 0, 0.5], ["Pd", "3b", 0, 0, 0.5], ["Sb", "18f", 0.0067, 0.1783, 0.3246], ["Sb", "18f", 0.0577, 0.7832, 0.116]], "relaxed_in": "r²SCAN", "starting_structure": "a calculated one, made by putting other elements into a structure from the Materials Project or the Crystallography Open Database and relaxing it with the learned potential PET-OMat"}, "values": {"log_moment_slope_with_log_volume": 5.79, "hydrostatic_bulk_modulus_GPa": 86.3}, "ground_state": {"method": "r²SCAN", "program": "dft", "energy_above_hull_meV_per_atom": 15, "magnetic_order": "ferromagnetic"}, "notes_on_the_results": {"notes": ["With 2% less and more volume (steps of 0.02 in ln V), and the shape and atoms relaxed, in the same magnetic order, the pressure changes by +1.81 and −1.64 GPa, which is a bulk modulus of 86.3 GPa. Each 1% of volume changes a by 0.33% and c by 0.34%.", "The integral of the spin density's size, which is 0.09 μB per atom, changes by −12.29% when squeezed and by +10.85% when stretched, so d ln m/d ln V is 5.79. The net moment changes by −0.071 and +0.046 μB per formula unit.", "The remaining notes are on the crystal's structure and ground state.", "DFT often gives a metal weak moments that the real one lacks, so this one's may not be real."]}, "run_times": {"this_property": ["r²SCAN relaxation in a fixed cell, 5 runs (16 atoms, 256 k-points, spin-polarised): from 54 s (1 step) to 1.8 min (4 steps) on 16 vCPUs (Intel Xeon), summing to 6.8 min."]}}